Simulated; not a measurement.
{"formula": "K2ReI4Cl2", "space_group": "C2/m", "property": "effective masses", "method": {"name": "r²SCAN+rVV10 without spin–orbit coupling or phonons, as the bare bands' conductivity masses, averaged over each edge's carriers at 300 K", "program": "The DFT code and BoltzTraP2 26.3.1"}, "notes": ["A carrier's mass is the harmonic mean over directions.", "The distance to the next band is the least at one k-point, among the states within 0.1 eV of the edge.", "The masses are averaged over magnetic domains.", "Spin–orbit coupling on its heavy atoms can change the masses markedly.", "The moments are held in their order, which a real crystal may have lost at 300 K. Another order, even of nearly the same energy, can halve or double a heavy mass.", "Values are capped at 50 mₑ. A heavier mass is only rough, and the interpolation's noise can make it far too light.", "The remaining notes are on the crystal's structure and ground state.", "Without a U, the gap in r²SCAN+rVV10 of a compound with moments on an open d shell can be several times too narrow.", "With spin–orbit coupling a gap in r²SCAN+rVV10 is usually too narrow, so it needn't be nearer the real one than the gap without.", "The magnetic orders were compared without spin–orbit coupling, which is strong on Re, and can change which is lowest.", "r²SCAN+rVV10 can choose the wrong magnetic order, or give one to a crystal that really has none."], "caution": "Some of these results are doubtful; see the notes after them.", "structure": {"cell": {"a": 12.663, "b": 7.882, "c": 7.909, "beta": 128.91}, "sites": [["K", "4i", 0.2492, 0, 0.7941], ["Re", "2a", 0, 0, 0], ["I", "8j", 0.0328, 0.2447, 0.275], ["Cl", "4i", 0.2358, 0, 0.1855]], "relaxed_in": "r²SCAN+rVV10", "starting_structure": "a calculated one from the Alexandria database"}, "values": {"electron_mass_mₑ": 5.4, "electron_masses_by_direction_mₑ": {"along b": 3.1, "along c": 4.3, "normal to the bc plane": "over 50"}, "electron_density_of_states_mass_mₑ": 6.2, "effective_density_of_conduction_states_at_300_K_per_cm3": 3.8e+20, "distance_to_the_next_conduction_band_of_its_spin_eV": 0.07, "hole_mass_mₑ": 1.8, "hole_masses_by_direction_mₑ": {"normal to the bc plane": 1.1, "along c": 2.5, "along b": 2.5}, "hole_density_of_states_mass_mₑ": 2.5, "effective_density_of_valence_states_at_300_K_per_cm3": 9.7e+19, "distance_to_the_next_valence_band_of_its_spin_eV": 0.12}, "ground_state": {"method": "r²SCAN+rVV10", "program": "dft", "energy_above_hull_meV_per_atom": 15, "magnetic_order": "antiferromagnetic"}, "notes_on_the_results": {"notes": ["Electrons: 3.15 mₑ along b, 4.27 along c and 170 normal to the bc plane, with a harmonic mean of 5.38. Their density-of-states mass, with all bands and valleys, is 6.15 mₑ. At the edge's own wavevector, the next band of its spin lies 0.29 eV higher. Among the states within 0.1 eV of the edge, that vertical distance falls to about 0.07 eV.", "The magnetic cell is twice as large as the crystal's primitive cell. That folds the bands, so the next band can be the same one, brought from another wavevector."], "on_the_method": {"known_error": "We have no test on magnets or on bands as narrow as its electrons', whose masses depend strongly on the functional, and whose real carriers often hop as small polarons."}}, "run_times": {"this_property": ["r²SCAN+rVV10 single point with band energies, 5 runs (18 atoms, 64 k-points, spin-polarised): from 62 s (bands at 46 k-points) to 5.4 min (bands at 291 k-points) on 16 vCPUs (Intel Xeon), summing to 14 min.", "BoltzTraP2, band interpolation and Boltzmann transport (18 atoms, 14 bands, 565 irreducible k-points): 11 s on 4 vCPUs (AMD EPYC).", "Together these used 3.7 vCPU-hours."]}}